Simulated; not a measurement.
{"formula": "SrNH", "space_group": "Pnma", "property": "lattice thermal conductivity", "of": {"temperature_K": 600}, "method": {"name": "the phonons' Boltzmann equation with three-phonon, four-phonon and isotope scattering, and wave-like tunnelling between branches, on forces from r²SCAN", "program": "The DFT code, phono3py 4.13 and FourPhonon 1.3, with our own scripts for the force constants", "known_error": "In our tests near 300 K, some in PBEsol, crystals that were too anharmonic for this method or had imaginary modes came out at 0.3 to 4 times the measured value."}, "notes": ["The crystal is taken as perfectly ordered, and any mixing of its elements on one kind of site, as in a solid solution, would usually lower the conductivity, and greatly if their masses differ widely.", "Wavevectors q are in the reciprocal axes of the conventional cell.", "The remaining notes are on the crystal's structure and ground state.", "The gap in r²SCAN is typically 20 to 30% too narrow, by our tests."], "caution": "Some of these results are doubtful; see the notes after them.", "values": {"conductivity_W_per_m_K": null}, "structure": {"cell": {"a": 7.535, "b": 3.945, "c": 5.6}, "sites": [["Sr", "4c", 0.1472, 0.25, 0.1918], ["N", "4c", 0.1156, 0.25, 0.7371], ["H", "4c", 0.018, 0.25, 0.6084]], "relaxed_in": "r²SCAN", "starting_structure": "a calculated one from the Materials Project"}, "ground_state": {"method": "r²SCAN", "program": "dft", "energy_above_hull_meV_per_atom": 0, "magnetic_order": "none"}, "notes_on_the_results": {"notes": ["The conductivity isn't settled, since in displacements as large as thermal motion's at 600 K the cubic forces are 34.1% of the harmonic ones, and we trust force constants of the lattice at rest only up to 30%. The fitted force constants give no imaginary phonon.", "Its phonons' widths are on average 92.1% of their frequencies, counting none as over 100%, where we trust this perturbation theory only up to 8%. Without four-phonon scattering, whose calculated rates are unsure once they are so high, the mean width would be 15.5%. The solution itself came to 0.90 W/(m K), as a mean over directions. That and the figures below may be far off, and count as no values. In our tests, crystals that were too anharmonic mostly came out at 0.4 to 0.9 times their measured conductivities, but CuI at 4 times. The force constants were fitted to the forces in 118 randomly displaced supercells, with Born charges found by perturbation theory with r²SCAN.", "By direction, the solution came to 1.19 W/(m K) along a, 0.36 along b and 1.14 along c.", "The heat capacity is 2.50 MJ/(m³ K). In displacements as large as classical thermal motion's, the cubic forces are 34% of the harmonic ones. The strongest bonds set that figure, which says little of a loosely held atom. Over all the modes, most of which carry little heat, the phonons' widths are on average 92.1% of their frequencies, and would be 15.5% without four-phonon scattering. Four-phonon collisions make 83% of the scattering of those that carry the heat.", "Half of the heat is carried by phonons below 53 cm⁻¹, and nine tenths below 318, in a spectrum that reaches 3319 and whose widest gap runs from 788 to 3297. Half is carried by free paths of over 0.67 nm, in modes that hold 0.60% of the heat capacity. Half is carried by phonons that are faster than 2.8 km/s, and half by those that live longer than 0.19 ps. These medians follow whichever modes still carry the heat, so more scattering can raise them. Those figures are of the mean over directions. In the worst one, half of the heat is carried by modes that hold 0.74% of the heat capacity, and the carriers' velocities have a median component that way of 2.2 km/s, and their lifetimes a median of 0.14 ps. In the best, those are 0.16%, 2.8 km/s and 0.35 ps.", "By frequency, in steps of 50 cm⁻¹ from zero, the shares of the heat are 46, 23, 11, 3, 2, 3, 7 and 5%. By branch, counted from the lowest at each wavevector, the first 6 carry 16, 24, 26, 1, 3 and 1%, and the other 30 together 30%.", "These are the 8 modes with the largest shares of the heat on this mesh of 693 wavevectors, each with its number of equivalent wavevectors, its frequency, speed and lifetime, and their joint share: branch 3 at q = (1/7, 0, 0), ×2, 34 cm⁻¹, 5.2 km/s, 3.8 ps, 11.8%; branch 1 at q = (1/7, 0, 0), ×2, 20 cm⁻¹, 3.1 km/s, 3.9 ps, 4.3%; branch 2 at q = (0, 0, 1/9), ×2, 21 cm⁻¹, 3.1 km/s, 3.0 ps, 3.4%; branch 3 at q = (1/7, 1/11, 0), ×4, 53 cm⁻¹, 5.0 km/s, 0.48 ps, 2.7%; branch 2 at q = (0, 1/11, 1/9), ×4, 32 cm⁻¹, 3.0 km/s, 1.0 ps, 2.1%; branch 3 at q = (0, 1/11, 0), ×2, 40 cm⁻¹, 5.1 km/s, 0.55 ps, 2.1%; branch 2 at q = (0, 1/11, 0), ×2, 26 cm⁻¹, 3.2 km/s, 1.3 ps, 2.0%; branch 2 at q = (1/7, 1/11, 0), ×4, 31 cm⁻¹, 2.9 km/s, 0.94 ps, 1.8%. The modes nearest Γ also stand for the longer waves that the mesh misses, so their shares, and those of the lowest frequencies, depend on the mesh. The four-phonon rates are sampled at random, so the lifetime and share of a mode that is scattered mostly that way can be far off.", "It would be 115% higher without four-phonon scattering, the same with one isotope of each element, and the same by relaxation times. Tunnelling between modes gives 89% of it, or 0.79 W/(m K), which is left out of the shares of the heat above. In grains of 100 nm, whose walls scatter every phonon, it is 0.89 W/(m K), or 99% as much. That includes 0.79 W/(m K) of tunnelling, which was calculated again with the walls' scattering added to the modes' widths. Of the heat in those grains, tunnelling aside, half is carried below 57 cm⁻¹ and nine tenths below 321, and the lowest three branches carry 64%. With tunnelling, the conductivity within such a grain is 1.18 W/(m K) along a, 0.36 along b and 1.14 along c. Tunnelling isn't calculated again for the mean values without four-phonon scattering and with one isotope of each element, but is held at 0.79 W/(m K).", "By the fitted force constants, the lowest optical mode at Γ is 85 cm⁻¹, with 96% of its kinetic energy on Sr; and the lowest mode of the waves that double the cell, at q = (1/2, 0, 0), is 63 cm⁻¹, with 94% of its kinetic energy on Sr. A mode can be low because its atoms are heavy, so these shares needn't show which atom is held most loosely.", "At 600 K its phonons are strongly damped. Heat then also shifts their frequencies, which is left out, and can change the value by a third or more. The widths and the four-phonon share may be too high, and the conductivity too low, since the crystal has stiff bonds, with phonons up to 3319 cm⁻¹, and where such bonds swing, as in a molecular ion, this method can overstate four-phonon scattering. Hydrogen's zero-point motion is large, and its effect on the force constants is left out. In our test, r²SCAN gave LiH 1.5 times its measured conductivity, and NaH 3 times a pressed pellet's.", "A separate calculation of its harmonic spectrum, by frozen waves, found no imaginary mode at its own wavevectors.", "The remaining notes are on the crystal's structure and ground state.", "Learned potentials relaxed some other structures of this formula and put them higher, and DFT didn't calculate them, so one may still be lower."]}, "run_times": {"this_property": ["Drawing of randomly displaced supercells: 2 s on 4 vCPUs (AMD EPYC).", "r²SCAN single point, 84 runs: from 6 s (36 atoms, 2×2×2 k-mesh) to 25 s (48 atoms, 2×2×2 k-mesh) on 4 vCPUs (AMD EPYC), summing to 20 min.", "r²SCAN single point, 38 runs (60 atoms): from 7 s (6 k-points) to 14 s (8 k-points) on 16 vCPUs (AMD EPYC), summing to 6.6 min.", "r²SCAN DFPT permittivity and Born charges with their ground state (12 atoms, 96 k-points, further k-points of its own for the field's response): 41 s on 4 vCPUs (AMD EPYC).", "phono3py and FourPhonon, phonon Boltzmann transport with three-phonon scattering and randomly sampled four-phonon processes, after a fit of force constants to given forces (12 atoms, 693 three-phonon q-points): 4.8 min on 16 vCPUs (AMD EPYC).", "Together these used 4.5 vCPU-hours."]}}